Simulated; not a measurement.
{"formula": "Rb3PbZn2F9", "space_group": "P-3m1", "property": "effective masses", "method": {"name": "r²SCAN without spin–orbit coupling or phonons, as the bare bands' conductivity masses, averaged over each edge's carriers at 300 K", "program": "The DFT code and BoltzTraP2 26.3.1", "known_error": "Without spin–orbit coupling, masses in compounds of Tl, Pb, Bi, Po or At can be far off, and in our tests on two lead chalcogenides were about four times the measured ones or more."}, "notes": ["A carrier's mass is the harmonic mean over directions.", "The distance to the next band is the least at one k-point, among the states within 0.1 eV of the edge.", "Spin–orbit coupling on its heavy atoms can change the masses markedly.", "The remaining notes are on the crystal's structure and ground state.", "Without spin–orbit coupling, the gap in r²SCAN of a halide of Tl or Pb is typically about 10% too narrow.", "With spin–orbit coupling a gap in r²SCAN is usually too narrow, so it needn't be nearer the real one than the gap without."], "values": {"electron_mass_mₑ": 0.54, "electron_masses_by_direction_mₑ": {"in the ab plane": 0.51, "along c": 0.59}, "electron_density_of_states_mass_mₑ": 0.53, "effective_density_of_conduction_states_at_300_K_per_cm3": 9.6e+18, "conduction_bottom_at": "A", "distance_to_the_next_conduction_band_eV": 0.86, "hole_mass_mₑ": 1.2, "hole_masses_by_direction_mₑ": {"in the ab plane": 1.2, "along c": 1.2}, "hole_density_of_states_mass_mₑ": 1.9, "effective_density_of_valence_states_at_300_K_per_cm3": 6.5e+19, "valence_top_at": "H", "distance_to_the_next_valence_band_eV": 1.43}, "structure": {"cell": {"a": 6.051, "c": 7.641}, "sites": [["Rb", "1a", 0, 0, 0], ["Rb", "2d", "1/3", "2/3", 0.3127], ["Pb", "1b", 0, 0, 0.5], ["Zn", "2d", "1/3", "2/3", 0.852], ["F", "3e", 0.5, 0, 0], ["F", "6i", 0.1786, 0.8214, 0.6957]], "relaxed_in": "r²SCAN", "starting_structure": "a calculated one from the Alexandria database"}, "ground_state": {"method": "r²SCAN", "program": "dft", "energy_above_hull_meV_per_atom": 22, "magnetic_order": "none"}, "run_times": {"this_property": ["r²SCAN single point with band energies (15 atoms, 36 k-points, bands at 38 k-points): 7 s on 4 vCPUs (AMD EPYC).", "r²SCAN single point with band energies, 4 runs (15 atoms, 36 k-points): from 13 s (bands at 320 k-points) to 18 s (bands at 195 k-points) on 16 vCPUs (Intel Xeon), summing to 61 s.", "BoltzTraP2, band interpolation and Boltzmann transport (15 atoms, 2 bands, 378 irreducible k-points): 4 s on 4 vCPUs (AMD EPYC).", "Together these used 17 vCPU-minutes."]}}